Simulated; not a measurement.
{"material": "Pd on InGaAs₂(110)", "family": "semiconductors under one contact", "design": {"semiconductor": "InGaAs2", "face": "(110)", "contact": "Pd"}, "name": "Pd on InGaAs₂(110)", "semiconductor": "InGaAs2", "semiconductor_face": "(110)", "contact": "Pd", "contact_structure": "fcc", "contact_space_group": "Fm-3m", "spin": "none, so any magnetic order is left out", "terminating_element": null, "segregated_element": null, "method": "Periodic cells of alternating semiconductor and contact, each with two interfaces and its own orientation of the contact, which takes the strain. The learned potential PET-MAD chose each cell's endings and arrangement. Our DFT code then relaxed all but the semiconductor's middle in r²SCAN (PAW, 480 eV). A barrier joins r²SCAN's Fermi level to the bulk's HSE06 band edges through the electrostatic potential in that middle, with spin–orbit coupling in the valence edge. It and the interface energy are means of the cell's two interfaces. The interface energy is against the bulk semiconductor and the strained contact, whose strain energy is the learned potential's, at the chemical potentials given, which are in the middle of any range that is left free, and against the pure element for any added atoms. That with no reservoir has each cell at the potentials that favour it least, of those that the two crystals allow with the difference between the two mixed elements held as given. A relaxation has settled once its forces are under 0.12 eV/Å and the next step promises under 0.03 eV, or once they are under 0.35 eV/Å and two steps have gained under 0.03 eV.", "check_against_measurements": {"summary": "The calculated electron barriers were compared with 84 published values, for cleanly laid metals and a few silicides on 16 semiconductors, and their difference between two semiconductors under one contact was 0.42 eV off (root mean square), or 0.38 eV without two partly finished cases. Diamond, SiC, GaN and ZnO were then set aside, as their barriers had been 0.6 to 1.2 eV off in separate checks of changing the contact, and on the other eleven it was 0.30 eV off, against 0.58 eV for predicting none, with barriers that were 0.16 eV too low on average, and nearly 0.4 eV on ZnS, ZnTe and CdTe. The difference between two contacts on one III–V crystal was worse than predicting none, and so was that between two nitrides or other such compounds on Si or Ge. On Ge, counting a later comparison, six of the seven contacts that were calculated under 0.35 eV measure 0.49 to 0.60. The ordered alloys, InAs, GaSb, AlSb, AlP, BP, BAs, BeTe, CdSe, the polar faces of CdS, compound contacts on any of these but Si and Ge, hole barriers, interface energies and the effect of changing the face are unchecked.", "properties": {"electron barrier": {"bar": "missed, with an error in a change of 0.42 eV, against a bar of 0.40 and 1.50 for predicting no change, once two partly finished cases are counted", "least_change_taken_as_resolved": "0.45 eV"}}, "failed": {"a barrier's change between two contacts on one III–V crystal": "an error in a change of 0.22 eV, against a bar of 0.40 and 0.17 for predicting no change", "a barrier's change between two nitrides or other such compounds on Si or Ge": "an error in a change of 0.36 eV, against a bar of 0.40 and 0.26 for predicting no change"}}, "notes": ["arsenic's chemical potential is against its layers as r²SCAN relaxed them, which lie much further apart than in grey arsenic", "every interface is clean and at 0 K; the search lets the outer 3 to 4 Å of each crystal mix, which for a reactive metal can take up most or all of the contact, as that may be only 11 Å thick", "the search is short and can miss the lowest arrangement, and the barriers have no image lowering or band bending", "the k-mesh is shifted to leave out the zone's centre, so states at a band's very edge aren't sampled; a negative barrier means that the Fermi level lies in the band, and its size is rough", "VASP supplied the band edges' small steps from the k-mesh to the true extrema, and the spin–orbit shift", "the two mixed elements' chemical potentials differ as the energies of formation of InAs and GaAs do, or as nearly as the contact allows", "InGaAs₂ is an ordered crystal, which stands for the alloy with equal parts"], "caution": "Some of these results are doubtful; see the notes after them.", "electron_barrier_eV": 0.07, "hole_barrier_eV": 0.45, "hse06_band_gap_eV": 0.52, "interface_energy_J_per_m2": -1.35, "interface_energy_with_no_reservoir_J_per_m2": -1.29, "values_are": "means over the cells", "cells_without_a_result": 0, "barrier_standard_error_eV": 0.08, "barrier_standard_error_is": "from the 0.14 eV by which such a contact's cells usually scatter", "chemical_potentials_against_the_elements_eV": {"In": -0.36, "Ga": -0.49, "As": -0.36, "Pd": 0.0}, "cells": [{"contact_face": "(111)", "contact_strains_percent": [3.6, -2.1], "area_angstrom2": 73.8, "formula": "As42Ga22In20Pd64", "electron_barrier_eV": 0.02, "hole_barrier_eV": 0.49, "interface_energy_J_per_m2": -1.6, "rough_electron_barriers_at_the_semiconductors_upper_and_lower_faces_from_the_field_in_its_middle_eV": [0.11, -0.06], "k_mesh": [4, 4, 1], "largest_force_eV_per_angstrom": 0.075, "relaxation_settled": true, "thickest_mixed_layer_angstrom": 5.9, "contact_atoms": 64, "contact_atoms_over_3.6_angstrom_from_the_semiconductors": 5, "structure_from_the_learned_potential": {"lattice_angstrom": [[4.154, 5.92, 0.0], [-8.308, 5.92, 0.0], [1.488, 3.574, 39.868]], "species": ["As", "As", "As", "In", "Pd", "Pd", "Pd", "Pd", "Pd", "Pd", "Pd", "Pd", "Pd", "Pd", "Pd", "Ga", "Pd", "As", "Ga", "In", "Pd", "As", "Ga", "Pd", "Pd", "Pd", "As", "Pd", "Pd", "Pd", "Pd", "In", "As", "In", "As", "As", "In", "Ga", "Ga", "As", "Ga", "As", "As", "As", "In", "As", "In", "As", "In", "Ga", "As", "Ga", "As", "Ga", "As", "As", "In", "As", "In", "As", "In", "Ga", "As", "Ga", "As", "Ga", "As", "As", "In", "As", "In", "As", "In", "Ga", "As", "Ga", "As", "Ga", "As", "As", "As", "As", "In", "In", "In", "Ga", "Ga", "Ga", "As", "As", "As", "As", "As", "As", "Pd", "Pd", "Pd", "In", "Pd", "Ga", "Pd", "In", "Pd", "Pd", "In", "Ga", "Pd", "Pd", "Pd", "Pd", "Pd", "Ga", "Pd", "As", "As", "Pd", "Pd", "Pd", "Pd", "Pd", "Pd", "Pd", "Pd", "Pd", "Ga", "As", "Pd", "Pd", "Pd", "Pd", "Pd", "Pd", "Pd", "Pd", "Pd", "Pd", "Pd", "Pd", "Pd", "Pd", "Pd", "Pd", "Pd", "Pd", "Pd", "Pd", "Pd", "Pd"], "cartesian_positions_angstrom": [[-4.081, 11.489, -16.388], [-1.031, 7.946, -16.336], [1.371, 4.027, -16.303], [-3.88, 6.215, -16.04], [1.808, 6.549, -15.812], [-5.985, 4.495, -15.835], [-4.697, 8.98, -15.911], [-0.992, 5.47, -15.826], [-3.269, 3.457, -15.67], [-0.569, 2.758, -15.574], [-2.688, 8.03, -14.342], [-0.099, 7.242, -13.876], [-3.736, 10.829, -13.852], [1.826, 3.557, -13.796], [-5.513, 6.763, -13.753], [0.331, 1.513, -13.656], [-2.847, 5.375, -13.58], [2.09, 6.029, -13.422], [-0.54, 4.544, -13.464], [-5.092, 4.009, -13.325], [-2.012, 2.582, -12.96], [-4.339, 8.708, -12.72], [-1.672, 6.988, -11.987], [0.656, 6.001, -11.379], [3.649, 6.142, -11.397], [0.305, 3.136, -11.391], [-6.485, 7.149, -11.377], [-4.01, 6.717, -11.147], [-0.122, 8.724, -11.033], [-6.205, 4.818, -10.861], [-1.973, 4.671, -10.832], [-1.932, 1.994, -9.994], [-4.065, 4.811, -9.582], [-2.51, 8.382, -9.601], [-4.16, 10.648, -9.382], [-0.023, 4.809, -9.369], [-6.219, 9.017, -9.248], [-4.147, 5.898, -7.241], [-4.165, 11.854, -7.227], [2.111, 7.354, -7.37], [0.039, 5.992, -7.188], [-2.084, 7.279, -7.28], [-6.224, 7.276, -7.287], [-4.154, 4.557, -5.193], [-2.077, 8.88, -5.193], [-4.154, 10.478, -5.193], [-6.231, 8.88, -5.193], [0.0, 4.557, -5.193], [-2.077, 2.96, -5.193], [-4.154, 5.92, -3.116], [-2.077, 7.283, -3.116], [-8.308, 5.92, -3.116], [-6.231, 7.283, -3.116], [0.0, 5.92, -3.116], [2.077, 7.283, -3.116], [-4.154, 4.557, -1.038], [-2.077, 8.88, -1.038], [-4.154, 10.478, -1.038], [-6.231, 8.88, -1.038], [0.0, 4.557, -1.038], [-2.077, 2.96, -1.038], [-4.154, 5.92, 1.038], [-2.077, 7.283, 1.038], [-8.308, 5.92, 1.038], [-6.231, 7.283, 1.038], [0.0, 5.92, 1.038], [2.077, 7.283, 1.038], [-4.154, 4.557, 3.116], [-2.077, 8.88, 3.116], [-4.154, 10.478, 3.116], [-6.231, 8.88, 3.116], [0.0, 4.557, 3.116], [-2.077, 2.96, 3.116], [-4.154, 5.92, 5.193], [-2.077, 7.283, 5.193], [-8.308, 5.92, 5.193], [-6.231, 7.283, 5.193], [0.0, 5.92, 5.193], [2.077, 7.283, 5.193], [-4.105, 10.466, 7.188], [-4.195, 4.45, 7.205], [-0.006, 4.514, 7.205], [-6.2, 8.907, 7.27], [-2.087, 2.893, 7.379], [-2.095, 8.746, 7.407], [-4.083, 11.986, 9.084], [-4.373, 5.856, 9.167], [0.178, 5.815, 9.237], [-6.213, 7.481, 9.461], [-2.16, 6.993, 9.54], [2.143, 7.325, 9.618], [-3.881, 10.308, 10.889], [0.339, 3.866, 11.05], [-5.438, 4.627, 11.147], [-0.615, 6.276, 11.604], [-5.945, 8.53, 11.767], [-1.593, 2.474, 11.857], [-2.88, 7.948, 12.008], [2.532, 5.464, 12.177], [-2.485, 4.733, 12.393], [-0.355, 8.95, 12.7], [-7.527, 6.529, 12.73], [-4.681, 6.081, 12.952], [0.312, 4.276, 13.448], [1.105, 6.887, 14.006], [-5.217, 10.047, 14.179], [-1.552, 6.284, 14.281], [-3.6, 8.207, 14.576], [-2.552, 3.561, 14.632], [-6.365, 7.898, 14.668], [-2.332, 10.864, 14.946], [-1.093, 8.67, 15.081], [3.51, 6.37, 15.314], [-3.876, 5.762, 15.29], [-0.233, 2.929, 15.354], [-5.115, 9.806, 16.76], [0.011, 7.282, 16.881], [0.367, 4.599, 16.99], [-4.46, 4.118, 17.032], [-2.184, 5.662, 17.016], [-4.885, 6.951, 17.055], [-2.587, 8.494, 17.091], [-1.832, 2.803, 17.184], [0.901, 1.859, 17.222], [-2.869, 11.082, 17.367], [2.241, 6.183, 17.506], [-0.678, 5.832, 19.374], [-1.027, 8.513, 19.367], [-3.674, 9.57, 19.338], [1.937, 4.654, 19.372], [-2.915, 4.226, 19.364], [-5.523, 5.302, 19.345], [-8.32, 6.338, 19.284], [1.498, 7.44, 19.475], [-3.271, 6.892, 19.341], [-5.887, 7.976, 19.386], [-0.317, 3.156, 19.413], [-0.039, 7.318, 21.807], [-4.588, 4.067, 21.651], [-3.037, 11.076, 21.577], [2.659, 6.179, 21.689], [-2.188, 5.665, 21.686], [-4.953, 6.731, 21.689], [0.744, 1.93, 21.553], [-1.926, 3.019, 21.681], [-2.657, 8.318, 21.651], [-5.196, 9.461, 21.678], [0.431, 4.652, 21.717]]}, "structure_relaxed_in_r2scan": {"lattice_angstrom": [[4.154, 5.92, 0.0], [-8.308, 5.92, 0.0], [1.425, 3.613, 39.896]], "species": ["As", "As", "As", "In", "Pd", "Pd", "Pd", "Pd", "Pd", "Pd", "Pd", "Pd", "Pd", "Pd", "Pd", "Ga", "Pd", "As", "Ga", "In", "Pd", "As", "Ga", "Pd", "Pd", "Pd", "As", "Pd", "Pd", "Pd", "Pd", "In", "As", "In", "As", "As", "In", "Ga", "Ga", "As", "Ga", "As", "As", "As", "In", "As", "In", "As", "In", "Ga", "As", "Ga", "As", "Ga", "As", "As", "In", "As", "In", "As", "In", "Ga", "As", "Ga", "As", "Ga", "As", "As", "In", "As", "In", "As", "In", "Ga", "As", "Ga", "As", "Ga", "As", "As", "As", "As", "In", "In", "In", "Ga", "Ga", "Ga", "As", "As", "As", "As", "As", "As", "Pd", "Pd", "Pd", "In", "Pd", "Ga", "Pd", "In", "Pd", "Pd", "In", "Ga", "Pd", "Pd", "Pd", "Pd", "Pd", "Ga", "Pd", "As", "As", "Pd", "Pd", "Pd", "Pd", "Pd", "Pd", "Pd", "Pd", "Pd", "Ga", "As", "Pd", "Pd", "Pd", "Pd", "Pd", "Pd", "Pd", "Pd", "Pd", "Pd", "Pd", "Pd", "Pd", "Pd", "Pd", "Pd", "Pd", "Pd", "Pd", "Pd", "Pd", "Pd"], "cartesian_positions_angstrom": [[-4.018, 11.451, -16.462], [-0.981, 7.924, -16.347], [1.328, 3.984, -16.302], [-3.862, 6.196, -16.073], [1.832, 6.478, -15.814], [-5.951, 4.481, -15.851], [-4.75, 8.92, -15.911], [-0.97, 5.435, -15.814], [-3.248, 3.462, -15.677], [-0.588, 2.696, -15.577], [-2.67, 8.034, -14.402], [-0.096, 7.294, -13.901], [-3.821, 10.911, -13.961], [1.797, 3.66, -13.796], [-5.52, 6.837, -13.842], [0.324, 1.584, -13.58], [-2.885, 5.396, -13.598], [2.119, 6.135, -13.401], [-0.568, 4.575, -13.444], [-5.171, 4.082, -13.287], [-2.059, 2.658, -12.945], [-4.301, 8.707, -12.748], [-1.677, 6.977, -12.026], [0.664, 5.961, -11.412], [3.696, 6.059, -11.393], [0.312, 3.107, -11.369], [-6.436, 7.141, -11.409], [-4.011, 6.645, -11.153], [-0.134, 8.715, -11.063], [-6.192, 4.842, -10.681], [-1.959, 4.674, -10.812], [-1.914, 1.97, -10.024], [-4.005, 4.776, -9.526], [-2.491, 8.33, -9.622], [-4.179, 10.603, -9.321], [-0.008, 4.826, -9.342], [-6.265, 9.009, -9.221], [-4.134, 5.892, -7.242], [-4.176, 11.855, -7.22], [2.12, 7.374, -7.37], [0.054, 6.008, -7.186], [-2.081, 7.274, -7.266], [-6.222, 7.257, -7.275], [-4.154, 4.557, -5.193], [-2.077, 8.88, -5.193], [-4.154, 10.478, -5.193], [-6.231, 8.88, -5.193], [0.0, 4.557, -5.193], [-2.077, 2.96, -5.193], [-4.154, 5.92, -3.116], [-2.077, 7.283, -3.116], [-8.308, 5.92, -3.116], [-6.231, 7.283, -3.116], [0.0, 5.92, -3.116], [2.077, 7.283, -3.116], [-4.154, 4.557, -1.038], [-2.077, 8.88, -1.038], [-4.154, 10.478, -1.038], [-6.231, 8.88, -1.038], [0.0, 4.557, -1.038], [-2.077, 2.96, -1.038], [-4.154, 5.92, 1.038], [-2.077, 7.283, 1.038], [-8.308, 5.92, 1.038], [-6.231, 7.283, 1.038], [0.0, 5.92, 1.038], [2.077, 7.283, 1.038], [-4.154, 4.557, 3.116], [-2.077, 8.88, 3.116], [-4.154, 10.478, 3.116], [-6.231, 8.88, 3.116], [0.0, 4.557, 3.116], [-2.077, 2.96, 3.116], [-4.154, 5.92, 5.193], [-2.077, 7.283, 5.193], [-8.308, 5.92, 5.193], [-6.231, 7.283, 5.193], [0.0, 5.92, 5.193], [2.077, 7.283, 5.193], [-4.103, 10.465, 7.175], [-4.213, 4.456, 7.198], [-0.024, 4.521, 7.193], [-6.214, 8.919, 7.262], [-2.104, 2.896, 7.389], [-2.103, 8.736, 7.41], [-4.094, 12.0, 9.084], [-4.387, 5.862, 9.183], [0.181, 5.798, 9.253], [-6.218, 7.498, 9.448], [-2.17, 6.99, 9.513], [2.127, 7.323, 9.608], [-3.866, 10.322, 10.871], [0.379, 3.884, 11.03], [-5.455, 4.604, 11.136], [-0.584, 6.328, 11.612], [-5.896, 8.548, 11.768], [-1.605, 2.48, 11.845], [-2.859, 7.94, 12.008], [2.546, 5.503, 12.159], [-2.421, 4.736, 12.422], [-0.37, 9.002, 12.752], [-7.474, 6.51, 12.731], [-4.653, 6.049, 12.963], [0.287, 4.306, 13.44], [1.084, 6.927, 13.968], [-5.303, 10.058, 14.155], [-1.568, 6.332, 14.289], [-3.602, 8.276, 14.571], [-2.525, 3.584, 14.643], [-6.352, 7.892, 14.683], [-2.293, 10.905, 15.017], [-1.087, 8.677, 15.107], [3.489, 6.4, 15.189], [-3.871, 5.786, 15.312], [-0.207, 2.957, 15.354], [-5.075, 9.831, 16.703], [0.028, 7.266, 16.901], [0.388, 4.578, 17.032], [-4.458, 4.116, 17.052], [-2.171, 5.631, 17.046], [-4.895, 6.97, 17.064], [-2.561, 8.459, 17.104], [-1.821, 2.792, 17.185], [0.865, 1.794, 17.199], [-2.851, 11.046, 17.429], [2.29, 6.185, 17.509], [-0.672, 5.818, 19.403], [-1.028, 8.507, 19.402], [-3.69, 9.551, 19.333], [1.926, 4.641, 19.368], [-2.909, 4.206, 19.382], [-5.521, 5.29, 19.374], [-8.322, 6.315, 19.308], [1.506, 7.418, 19.479], [-3.272, 6.884, 19.338], [-5.901, 7.96, 19.364], [-0.311, 3.12, 19.42], [-0.032, 7.313, 21.829], [-4.575, 4.061, 21.672], [-3.031, 11.069, 21.574], [2.66, 6.185, 21.703], [-2.19, 5.65, 21.702], [-4.929, 6.728, 21.677], [0.789, 1.908, 21.551], [-1.916, 2.997, 21.68], [-2.648, 8.312, 21.655], [-5.194, 9.467, 21.646], [0.428, 4.632, 21.724]]}}, {"contact_face": "(111)", "contact_strains_percent": [0.2, -1.1], "area_angstrom2": 98.4, "formula": "As51Ga25In27Pd89", "electron_barrier_eV": 0.06, "hole_barrier_eV": 0.46, "interface_energy_J_per_m2": -1.3, "rough_electron_barriers_at_the_semiconductors_upper_and_lower_faces_from_the_field_in_its_middle_eV": [0.21, -0.09], "depth_of_the_deepest_atom_whose_bonding_differs_from_the_bulks_angstrom": 4.3, "k_mesh": [4, 2, 1], "largest_force_eV_per_angstrom": 0.066, "relaxation_settled": true, "thickest_mixed_layer_angstrom": 7.4, "contact_atoms": 89, "contact_atoms_over_3.6_angstrom_from_the_semiconductors": 13, "structure_from_the_learned_potential": {"lattice_angstrom": [[-8.308, 0.0, 0.0], [-4.154, -11.84, 0.0], [2.183, 1.339, 38.137]], "species": ["As", "As", "As", "In", "In", "Pd", "Pd", "Pd", "Pd", "Pd", "Pd", "Pd", "Pd", "Pd", "Pd", "Pd", "Pd", "As", "Ga", "Pd", "Pd", "Ga", "Pd", "In", "Pd", "In", "Pd", "Pd", "Pd", "As", "As", "Ga", "As", "Pd", "Pd", "Pd", "Pd", "Pd", "Pd", "As", "Ga", "Pd", "Pd", "Pd", "Pd", "In", "As", "As", "As", "Pd", "In", "In", "As", "In", "Ga", "Ga", "As", "Ga", "As", "Ga", "As", "As", "As", "In", "As", "In", "As", "In", "As", "In", "Ga", "As", "Ga", "As", "Ga", "As", "Ga", "As", "As", "In", "As", "In", "As", "In", "As", "In", "Ga", "As", "Ga", "As", "Ga", "As", "Ga", "As", "As", "In", "As", "In", "As", "In", "As", "In", "Ga", "As", "Ga", "As", "Ga", "As", "Ga", "As", "As", "As", "As", "As", "In", "In", "In", "In", "Pd", "Ga", "Ga", "Ga", "Pd", "Ga", "As", "Pd", "Pd", "Pd", "Pd", "Ga", "Pd", "Pd", "As", "As", "Pd", "Pd", "Pd", "Pd", "Pd", "Pd", "In", "Pd", "In", "In", "As", "As", "As", "Pd", "Pd", "Pd", "Pd", "Pd", "Pd", "Pd", "Pd", "Pd", "Pd", "Pd", "Pd", "Pd", "Pd", "As", "Pd", "Pd", "Pd", "Pd", "Pd", "Pd", "Pd", "Pd", "Pd", "Pd", "Pd", "Pd", "Pd", "Pd", "Pd", "Pd", "Pd", "Pd", "Pd", "Pd", "Pd", "Pd", "Pd", "Pd", "Pd", "Pd", "Pd", "Pd", "Pd", "Pd"], "cartesian_positions_angstrom": [[-4.564, -9.172, -17.163], [-8.884, -1.846, -17.114], [-5.79, -5.13, -17.043], [-3.857, -1.988, -16.966], [-2.44, -4.648, -16.916], [-8.113, -9.454, -16.809], [-9.369, -6.9, -16.693], [-9.255, -11.694, -15.998], [-6.659, -7.282, -16.219], [-8.048, -4.308, -16.502], [-3.961, -6.803, -16.501], [-6.394, -11.65, -16.489], [-10.685, -9.161, -16.182], [-11.988, -11.535, -16.36], [-6.501, -2.16, -16.232], [-4.557, -3.869, -15.21], [-1.694, -2.931, -14.942], [-6.662, -9.601, -14.923], [-8.229, -5.956, -14.719], [-4.446, -8.392, -14.298], [-2.654, -5.767, -14.285], [-7.92, -1.356, -14.296], [-8.81, -8.389, -14.152], [-10.494, -10.593, -13.856], [-5.756, -6.011, -13.964], [-3.175, -0.815, -14.118], [-4.976, -11.086, -13.781], [-7.613, -3.749, -13.576], [-5.578, -1.674, -13.474], [-10.814, -7.739, -12.892], [-1.996, -3.989, -12.684], [-6.253, -7.927, -12.504], [-5.36, -4.027, -12.682], [-7.542, -10.343, -12.622], [-8.901, -6.076, -12.368], [-1.222, -1.671, -12.349], [-7.3, -0.071, -11.646], [-4.112, -9.182, -11.552], [-3.754, -2.802, -11.329], [-5.574, -11.186, -11.319], [-4.832, -0.385, -11.456], [-6.345, -5.714, -11.065], [-8.058, -8.282, -10.858], [-8.45, -3.82, -10.822], [-10.609, -7.252, -10.465], [-10.239, -9.901, -10.046], [-7.89, -1.448, -9.583], [-4.464, -6.679, -9.614], [-8.499, -6.165, -9.716], [-7.652, -10.895, -9.797], [-6.016, -3.405, -9.554], [-5.905, -8.818, -9.374], [-4.105, -1.461, -9.143], [-1.901, -2.831, -9.178], [-8.222, -0.136, -7.333], [-4.194, -5.925, -7.233], [-10.446, -10.416, -7.395], [-8.318, -5.809, -7.189], [-6.167, -10.539, -7.349], [-4.229, 0.114, -7.146], [-6.208, -4.543, -7.212], [-2.122, -4.549, -7.225], [-8.308, -7.283, -5.193], [-10.385, -8.88, -5.193], [-4.154, -7.283, -5.193], [-6.231, -8.88, -5.193], [-4.154, -1.363, -5.193], [-6.231, -2.96, -5.193], [-8.308, -1.363, -5.193], [-2.077, -2.96, -5.193], [-8.308, -5.92, -3.116], [-10.385, -10.478, -3.116], [-4.154, -5.92, -3.116], [-6.231, -10.478, -3.116], [-4.154, 0.0, -3.116], [-6.231, -4.557, -3.116], [-8.308, 0.0, -3.116], [-2.077, -4.557, -3.116], [-8.308, -7.283, -1.038], [-10.385, -8.88, -1.038], [-4.154, -7.283, -1.038], [-6.231, -8.88, -1.038], [-4.154, -1.363, -1.038], [-6.231, -2.96, -1.038], [-8.308, -1.363, -1.038], [-2.077, -2.96, -1.038], [-8.308, -5.92, 1.038], [-10.385, -10.478, 1.038], [-4.154, -5.92, 1.038], [-6.231, -10.478, 1.038], [-4.154, 0.0, 1.038], [-6.231, -4.557, 1.038], [-8.308, 0.0, 1.038], [-2.077, -4.557, 1.038], [-8.308, -7.283, 3.116], [-10.385, -8.88, 3.116], [-4.154, -7.283, 3.116], [-6.231, -8.88, 3.116], [-4.154, -1.363, 3.116], [-6.231, -2.96, 3.116], [-8.308, -1.363, 3.116], [-2.077, -2.96, 3.116], [-8.308, -5.92, 5.193], [-10.385, -10.478, 5.193], [-4.154, -5.92, 5.193], [-6.231, -10.478, 5.193], [-4.154, 0.0, 5.193], [-6.231, -4.557, 5.193], [-8.308, 0.0, 5.193], [-2.077, -4.557, 5.193], [-4.144, -1.465, 7.1], [-8.408, -7.292, 7.171], [-4.14, -7.399, 7.202], [-8.271, -1.36, 7.298], [-6.243, -3.122, 7.408], [-2.044, -3.111, 7.378], [-10.42, -9.124, 7.46], [-6.302, -8.878, 7.456], [-5.932, -11.571, 7.899], [-8.489, -5.509, 8.847], [-4.387, -0.01, 9.065], [-3.448, -6.503, 9.396], [-7.1, -0.896, 9.632], [-4.44, -10.67, 9.708], [-4.335, -3.05, 9.808], [-7.059, -9.975, 9.848], [-2.272, -4.388, 9.782], [-6.63, -4.077, 9.907], [-10.158, -10.125, 9.94], [-8.721, -2.703, 9.971], [-4.969, -8.217, 10.433], [-2.029, -0.852, 10.403], [-8.57, -8.157, 10.361], [-5.954, -6.004, 11.324], [-8.5, -5.835, 11.32], [-10.726, -7.729, 11.452], [-4.774, -1.125, 11.38], [-7.1, -8.015, 12.454], [-5.42, -10.593, 12.143], [-4.376, -4.094, 12.021], [-11.147, -11.302, 12.243], [-9.516, -3.419, 12.221], [-8.232, -10.481, 12.279], [-6.831, -2.63, 12.376], [-4.405, -8.475, 12.865], [-2.508, -5.605, 12.681], [-2.563, -1.448, 12.706], [-6.587, -5.251, 13.541], [-10.909, -7.674, 14.418], [-4.03, -0.574, 14.385], [-9.19, -5.504, 14.405], [-6.792, -10.0, 14.56], [-1.166, -0.596, 14.436], [-3.985, -10.094, 14.573], [-6.735, -0.686, 14.521], [-9.585, -10.032, 14.497], [-5.555, -7.519, 14.727], [-2.583, -3.044, 14.565], [-3.974, -5.324, 14.614], [-5.309, -2.999, 14.598], [-8.099, -3.054, 14.614], [-8.192, -7.872, 14.894], [-10.911, -10.902, 16.841], [-5.349, -10.903, 16.798], [-8.116, -1.426, 16.799], [-8.186, -10.888, 16.799], [-2.604, -1.398, 16.76], [-9.475, -3.841, 16.774], [-5.333, -1.401, 16.861], [-3.93, -3.745, 16.927], [-2.523, -6.168, 16.821], [-6.659, -3.798, 16.829], [-5.248, -6.097, 16.985], [-3.958, -8.491, 16.867], [-7.988, -6.173, 16.71], [-6.752, -8.581, 16.961], [-9.519, -8.536, 16.886], [-8.166, 0.142, 19.153], [-2.651, 0.235, 18.972], [-1.23, -2.21, 18.994], [-5.311, 0.193, 19.182], [-3.949, -2.161, 19.308], [-2.527, -4.596, 19.097], [-6.757, -2.206, 19.137], [-5.335, -4.592, 19.339], [-3.962, -6.977, 19.313], [-8.074, -4.614, 18.985], [-6.718, -6.947, 19.106], [-5.33, -9.365, 19.119], [-9.409, -6.939, 19.144], [-8.067, -9.297, 19.496], [-10.886, -9.376, 19.155]]}, "structure_relaxed_in_r2scan": {"lattice_angstrom": [[-8.308, 0.0, 0.0], [-4.154, -11.84, 0.0], [2.224, 1.393, 38.18]], "species": ["As", "As", "As", "In", "In", "Pd", "Pd", "Pd", "Pd", "Pd", "Pd", "Pd", "Pd", "Pd", "Pd", "Pd", "Pd", "As", "Ga", "Pd", "Pd", "Ga", "Pd", "In", "Pd", "In", "Pd", "Pd", "Pd", "As", "As", "Ga", "As", "Pd", "Pd", "Pd", "Pd", "Pd", "Pd", "As", "Ga", "Pd", "Pd", "Pd", "Pd", "In", "As", "As", "As", "Pd", "In", "In", "As", "In", "Ga", "Ga", "As", "Ga", "As", "Ga", "As", "As", "As", "In", "As", "In", "As", "In", "As", "In", "Ga", "As", "Ga", "As", "Ga", "As", "Ga", "As", "As", "In", "As", "In", "As", "In", "As", "In", "Ga", "As", "Ga", "As", "Ga", "As", "Ga", "As", "As", "In", "As", "In", "As", "In", "As", "In", "Ga", "As", "Ga", "As", "Ga", "As", "Ga", "As", "As", "As", "As", "As", "In", "In", "In", "In", "Pd", "Ga", "Ga", "Ga", "Pd", "Ga", "As", "Pd", "Pd", "Pd", "Pd", "Ga", "Pd", "Pd", "As", "As", "Pd", "Pd", "Pd", "Pd", "Pd", "Pd", "In", "Pd", "In", "In", "As", "As", "As", "Pd", "Pd", "Pd", "Pd", "Pd", "Pd", "Pd", "Pd", "Pd", "Pd", "Pd", "Pd", "Pd", "Pd", "As", "Pd", "Pd", "Pd", "Pd", "Pd", "Pd", "Pd", "Pd", "Pd", "Pd", "Pd", "Pd", "Pd", "Pd", "Pd", "Pd", "Pd", "Pd", "Pd", "Pd", "Pd", "Pd", "Pd", "Pd", "Pd", "Pd", "Pd", "Pd", "Pd", "Pd"], "cartesian_positions_angstrom": [[-4.613, -9.16, -17.176], [-8.881, -1.874, -17.128], [-5.69, -5.086, -16.97], [-3.831, -1.972, -17.01], [-2.404, -4.662, -16.929], [-8.108, -9.469, -16.799], [-9.349, -6.927, -16.678], [-9.249, -11.71, -16.006], [-6.626, -7.273, -16.303], [-8.017, -4.373, -16.535], [-3.922, -6.813, -16.509], [-6.366, -11.632, -16.554], [-10.703, -9.186, -16.228], [-11.964, -11.578, -16.358], [-6.466, -2.212, -16.218], [-4.413, -3.802, -15.168], [-1.628, -2.959, -14.974], [-6.674, -9.572, -14.904], [-8.153, -5.994, -14.712], [-4.4, -8.416, -14.305], [-2.608, -5.805, -14.284], [-7.886, -1.347, -14.306], [-8.875, -8.395, -14.178], [-10.493, -10.626, -13.856], [-5.686, -5.99, -14.026], [-3.148, -0.841, -14.204], [-4.992, -11.096, -13.788], [-7.583, -3.742, -13.583], [-5.553, -1.662, -13.468], [-10.802, -7.754, -12.838], [-1.997, -4.0, -12.685], [-6.238, -7.896, -12.568], [-5.332, -4.04, -12.687], [-7.633, -10.416, -12.675], [-8.891, -6.042, -12.379], [-1.209, -1.689, -12.42], [-7.312, -0.063, -11.62], [-4.107, -9.177, -11.533], [-3.735, -2.788, -11.327], [-5.596, -11.166, -11.325], [-4.859, -0.399, -11.441], [-6.34, -5.664, -11.088], [-8.084, -8.306, -10.983], [-8.456, -3.782, -10.803], [-10.604, -7.234, -10.438], [-10.209, -9.88, -10.026], [-7.975, -1.437, -9.554], [-4.491, -6.69, -9.607], [-8.469, -6.2, -9.742], [-7.655, -10.934, -9.816], [-6.061, -3.387, -9.528], [-5.984, -8.804, -9.415], [-4.17, -1.497, -9.112], [-1.948, -2.842, -9.156], [-8.227, -0.14, -7.338], [-4.191, -5.938, -7.246], [-10.457, -10.418, -7.375], [-8.309, -5.843, -7.233], [-6.173, -10.526, -7.348], [-4.224, 0.126, -7.153], [-6.213, -4.556, -7.194], [-2.118, -4.574, -7.212], [-8.308, -7.283, -5.193], [-10.385, -8.88, -5.193], [-4.154, -7.283, -5.193], [-6.231, -8.88, -5.193], [-4.154, -1.363, -5.193], [-6.231, -2.96, -5.193], [-8.308, -1.363, -5.193], [-2.077, -2.96, -5.193], [-8.308, -5.92, -3.116], [-10.385, -10.478, -3.116], [-4.154, -5.92, -3.116], [-6.231, -10.478, -3.116], [-4.154, 0.0, -3.116], [-6.231, -4.557, -3.116], [-8.308, 0.0, -3.116], [-2.077, -4.557, -3.116], [-8.308, -7.283, -1.038], [-10.385, -8.88, -1.038], [-4.154, -7.283, -1.038], [-6.231, -8.88, -1.038], [-4.154, -1.363, -1.038], [-6.231, -2.96, -1.038], [-8.308, -1.363, -1.038], [-2.077, -2.96, -1.038], [-8.308, -5.92, 1.038], [-10.385, -10.478, 1.038], [-4.154, -5.92, 1.038], [-6.231, -10.478, 1.038], [-4.154, 0.0, 1.038], [-6.231, -4.557, 1.038], [-8.308, 0.0, 1.038], [-2.077, -4.557, 1.038], [-8.308, -7.283, 3.116], [-10.385, -8.88, 3.116], [-4.154, -7.283, 3.116], [-6.231, -8.88, 3.116], [-4.154, -1.363, 3.116], [-6.231, -2.96, 3.116], [-8.308, -1.363, 3.116], [-2.077, -2.96, 3.116], [-8.308, -5.92, 5.193], [-10.385, -10.478, 5.193], [-4.154, -5.92, 5.193], [-6.231, -10.478, 5.193], [-4.154, 0.0, 5.193], [-6.231, -4.557, 5.193], [-8.308, 0.0, 5.193], [-2.077, -4.557, 5.193], [-4.148, -1.485, 7.082], [-8.391, -7.304, 7.175], [-4.132, -7.407, 7.151], [-8.315, -1.465, 7.197], [-6.228, -3.15, 7.453], [-2.081, -3.18, 7.425], [-10.412, -9.136, 7.497], [-6.283, -8.894, 7.474], [-5.703, -11.543, 8.031], [-8.498, -5.589, 8.922], [-4.302, 0.009, 8.997], [-3.544, -6.508, 9.365], [-7.289, -0.732, 9.439], [-4.361, -10.401, 9.785], [-4.355, -3.12, 9.807], [-7.014, -9.978, 9.879], [-2.263, -4.443, 9.818], [-6.641, -4.132, 9.949], [-10.074, -10.158, 9.97], [-8.697, -2.689, 9.971], [-5.105, -8.073, 10.586], [-2.001, -0.83, 10.485], [-8.511, -8.118, 10.427], [-6.003, -5.925, 11.578], [-8.51, -5.768, 11.426], [-10.731, -7.675, 11.4], [-4.919, -1.065, 11.215], [-7.228, -8.013, 12.606], [-5.396, -10.563, 12.174], [-4.374, -3.969, 12.092], [-11.152, -11.335, 12.273], [-9.485, -3.291, 12.222], [-8.206, -10.534, 12.289], [-6.816, -2.659, 12.448], [-4.283, -8.49, 12.884], [-2.482, -5.502, 12.631], [-2.736, -1.494, 12.706], [-6.597, -5.304, 13.812], [-10.861, -7.715, 14.46], [-4.025, -0.606, 14.493], [-9.245, -5.509, 14.441], [-6.78, -10.023, 14.579], [-1.198, -0.644, 14.375], [-3.968, -10.146, 14.591], [-6.735, -0.722, 14.559], [-9.56, -10.08, 14.502], [-5.466, -7.615, 14.736], [-2.576, -3.078, 14.604], [-3.933, -5.373, 14.614], [-5.304, -3.023, 14.668], [-8.104, -3.089, 14.663], [-8.218, -7.885, 14.967], [-10.91, -10.911, 16.861], [-5.35, -10.91, 16.805], [-8.134, -1.428, 16.818], [-8.181, -10.886, 16.83], [-2.598, -1.403, 16.808], [-9.49, -3.839, 16.828], [-5.333, -1.41, 16.918], [-3.94, -3.763, 16.957], [-2.529, -6.176, 16.851], [-6.67, -3.806, 16.884], [-5.267, -6.117, 16.982], [-3.958, -8.522, 16.908], [-8.024, -6.162, 16.751], [-6.756, -8.568, 16.979], [-9.522, -8.551, 16.927], [-8.146, 0.173, 19.158], [-2.643, 0.259, 18.995], [-1.232, -2.196, 19.038], [-5.291, 0.214, 19.192], [-3.961, -2.167, 19.359], [-2.568, -4.583, 19.144], [-6.767, -2.186, 19.159], [-5.346, -4.579, 19.341], [-3.945, -6.97, 19.271], [-8.092, -4.613, 19.035], [-6.71, -6.929, 19.15], [-5.336, -9.335, 19.146], [-9.413, -6.924, 19.157], [-8.065, -9.277, 19.526], [-10.867, -9.352, 19.211]]}}, {"contact_face": "(110)", "contact_strains_percent": [1.0, 0.2], "area_angstrom2": 98.4, "formula": "As46Ga26In25Pd88", "electron_barrier_eV": 0.12, "hole_barrier_eV": 0.39, "interface_energy_J_per_m2": -1.15, "rough_electron_barriers_at_the_semiconductors_upper_and_lower_faces_from_the_field_in_its_middle_eV": [0.22, 0.03], "depth_of_the_deepest_atom_whose_bonding_differs_from_the_bulks_angstrom": 6.2, "k_mesh": [4, 2, 1], "largest_force_eV_per_angstrom": 0.048, "relaxation_settled": true, "thickest_mixed_layer_angstrom": 6.0, "contact_atoms": 88, "contact_atoms_over_3.6_angstrom_from_the_semiconductors": 21, "structure_from_the_learned_potential": {"lattice_angstrom": [[8.308, 0.0, 0.0], [0.0, 11.84, 0.0], [0.611, 4.102, 36.577]], "species": ["Pd", "Pd", "Pd", "Pd", "Pd", "Pd", "Pd", "Pd", "Pd", "As", "As", "Ga", "As", "Pd", "Pd", "Pd", "Pd", "Pd", "As", "Ga", "Ga", "Pd", "Pd", "Pd", "Pd", "Ga", "Pd", "Pd", "Pd", "In", "Ga", "Pd", "Pd", "As", "In", "Pd", "Pd", "As", "In", "As", "In", "As", "In", "Ga", "Ga", "Ga", "Ga", "As", "As", "As", "As", "As", "In", "As", "In", "As", "In", "As", "In", "Ga", "As", "Ga", "As", "Ga", "As", "Ga", "As", "As", "In", "As", "In", "As", "In", "As", "In", "Ga", "As", "Ga", "As", "Ga", "As", "Ga", "As", "As", "In", "As", "In", "As", "In", "As", "In", "Ga", "As", "Ga", "As", "Ga", "As", "Ga", "As", "As", "As", "As", "As", "In", "Pd", "Pd", "Pd", "In", "In", "In", "Ga", "Pd", "As", "Ga", "Pd", "Ga", "Pd", "As", "As", "Pd", "Pd", "Pd", "As", "In", "Pd", "Pd", "Pd", "Pd", "Pd", "Pd", "Ga", "Pd", "Pd", "In", "In", "Pd", "Ga", "In", "As", "As", "Pd", "Pd", "Pd", "Pd", "Pd", "Pd", "Pd", "Pd", "Pd", "Pd", "Pd", "Pd", "Pd", "Pd", "Pd", "Pd", "Pd", "Pd", "Pd", "Pd", "Pd", "Pd", "Pd", "Pd", "Pd", "Pd", "Pd", "Pd", "Pd", "Pd", "Pd", "Pd", "Pd", "Pd", "Pd", "Pd", "Pd", "Pd", "Pd", "Pd", "Pd", "Pd", "Pd", "Pd", "Pd"], "cartesian_positions_angstrom": [[3.6, 11.167, -15.172], [0.865, 3.224, -15.086], [0.884, 7.164, -15.052], [3.646, 3.32, -15.09], [0.864, 11.173, -15.078], [6.39, 3.288, -15.043], [6.388, 11.129, -15.005], [6.406, 7.337, -14.989], [3.643, 7.239, -14.887], [8.019, 9.137, -14.231], [5.188, 5.33, -14.15], [2.386, 1.269, -14.152], [4.693, 9.366, -14.033], [4.952, 1.336, -13.692], [7.69, 5.291, -13.656], [2.276, 5.192, -13.633], [7.849, 1.238, -13.495], [2.09, 9.094, -13.381], [0.575, 3.402, -12.665], [0.888, 11.239, -12.559], [3.81, 3.228, -12.477], [6.59, 10.098, -12.386], [3.69, 11.145, -12.336], [7.993, 7.65, -12.236], [6.384, 3.244, -12.132], [2.175, 6.985, -11.94], [4.683, 5.496, -11.68], [4.4, 8.311, -11.763], [1.992, 1.579, -11.666], [6.12, 0.671, -11.322], [7.182, 5.544, -11.156], [2.07, 4.466, -10.966], [0.832, 9.646, -10.711], [2.567, 11.418, -10.188], [6.47, 8.291, -9.973], [4.831, 10.619, -9.633], [0.729, 6.9, -9.751], [7.415, 10.856, -9.414], [3.057, 8.55, -9.486], [4.154, 4.696, -9.327], [6.169, 2.997, -9.436], [0.124, 4.435, -9.159], [2.332, 2.614, -9.155], [4.259, 11.626, -7.403], [8.161, 11.877, -7.226], [8.245, 5.94, -7.211], [4.196, 5.951, -7.214], [6.244, 7.346, -7.39], [2.1, 7.297, -7.333], [6.138, 1.447, -7.287], [2.096, 1.128, -7.113], [0.0, 10.478, -5.193], [6.231, 8.88, -5.193], [0.0, 4.557, -5.193], [6.231, 2.96, -5.193], [4.154, 10.478, -5.193], [2.077, 8.88, -5.193], [4.154, 4.557, -5.193], [2.077, 2.96, -5.193], [0.0, 0.0, -3.116], [6.231, 7.283, -3.116], [0.0, 5.92, -3.116], [6.231, 1.363, -3.116], [4.154, 0.0, -3.116], [2.077, 7.283, -3.116], [4.154, 5.92, -3.116], [2.077, 1.363, -3.116], [0.0, 10.478, -1.038], [6.231, 8.88, -1.038], [0.0, 4.557, -1.038], [6.231, 2.96, -1.038], [4.154, 10.478, -1.038], [2.077, 8.88, -1.038], [4.154, 4.557, -1.038], [2.077, 2.96, -1.038], [0.0, 0.0, 1.038], [6.231, 7.283, 1.038], [0.0, 5.92, 1.038], [6.231, 1.363, 1.038], [4.154, 0.0, 1.038], [2.077, 7.283, 1.038], [4.154, 5.92, 1.038], [2.077, 1.363, 1.038], [0.0, 10.478, 3.116], [6.231, 8.88, 3.116], [0.0, 4.557, 3.116], [6.231, 2.96, 3.116], [4.154, 10.478, 3.116], [2.077, 8.88, 3.116], [4.154, 4.557, 3.116], [2.077, 2.96, 3.116], [0.0, 0.0, 5.193], [6.231, 7.283, 5.193], [0.0, 5.92, 5.193], [6.231, 1.363, 5.193], [4.154, 0.0, 5.193], [2.077, 7.283, 5.193], [4.154, 5.92, 5.193], [2.077, 1.363, 5.193], [3.962, 10.288, 7.038], [4.246, 4.49, 7.156], [0.411, 11.015, 7.583], [0.075, 4.718, 7.398], [6.153, 10.099, 8.35], [6.243, 7.446, 7.647], [2.685, 12.252, 7.874], [7.104, 0.806, 8.823], [6.397, 2.958, 7.396], [2.08, 3.02, 7.374], [2.258, 8.353, 7.536], [4.211, 6.372, 8.715], [8.381, 8.775, 8.973], [4.625, 0.947, 9.246], [1.109, 1.202, 9.58], [8.384, 3.48, 9.894], [0.556, 5.984, 9.584], [5.746, 11.248, 10.801], [6.501, 7.258, 10.038], [3.552, 3.959, 10.444], [2.467, 7.49, 10.055], [5.743, 2.84, 10.416], [2.841, 11.474, 10.649], [1.294, 9.46, 10.974], [4.362, 9.056, 11.334], [4.575, 6.102, 11.271], [2.102, 2.215, 11.667], [7.856, 1.172, 11.573], [7.388, 5.692, 11.698], [7.243, 9.031, 11.714], [1.83, 5.124, 11.709], [4.5, 1.357, 12.108], [1.362, 7.681, 12.734], [4.193, 3.688, 12.862], [1.499, 11.43, 13.1], [6.913, 3.39, 12.964], [4.155, 11.08, 13.177], [3.805, 7.291, 13.441], [6.827, 11.27, 13.312], [7.295, 7.346, 13.614], [1.634, 3.495, 13.668], [5.558, 9.018, 14.261], [5.613, 5.593, 14.253], [8.394, 1.558, 14.393], [8.405, 5.334, 14.396], [2.897, 1.508, 14.453], [5.598, 1.523, 14.441], [8.365, 9.408, 14.504], [2.778, 9.303, 14.575], [2.821, 5.415, 14.561], [1.453, 3.426, 16.04], [1.464, 11.372, 15.897], [1.436, 7.361, 15.902], [6.969, 3.486, 15.871], [6.99, 11.343, 15.946], [7.012, 7.348, 16.006], [4.264, 3.494, 15.858], [4.245, 11.291, 15.899], [4.208, 7.362, 15.97], [8.365, 1.47, 17.269], [8.391, 9.366, 17.308], [8.383, 5.403, 17.339], [5.61, 1.481, 17.268], [5.62, 9.353, 17.259], [5.609, 5.403, 17.293], [2.868, 1.449, 17.305], [2.843, 9.358, 17.328], [2.844, 5.42, 17.313], [7.001, 11.332, 18.672], [7.008, 7.384, 18.733], [6.989, 3.444, 18.69], [4.228, 11.335, 18.68], [4.244, 7.398, 18.693], [4.225, 3.423, 18.648], [1.47, 11.321, 18.679], [1.453, 7.403, 18.696], [1.467, 3.42, 18.71], [5.616, 9.412, 20.024], [5.629, 5.411, 20.077], [5.604, 1.431, 20.053], [2.855, 9.371, 20.105], [2.839, 5.417, 19.992], [2.846, 1.415, 20.109], [8.4, 9.375, 20.086], [8.365, 5.395, 20.121], [8.378, 1.453, 19.974]]}, "structure_relaxed_in_r2scan": {"lattice_angstrom": [[8.308, 0.0, 0.0], [0.0, 11.84, 0.0], [0.61, 4.1, 36.615]], "species": ["Pd", "Pd", "Pd", "Pd", "Pd", "Pd", "Pd", "Pd", "Pd", "As", "As", "Ga", "As", "Pd", "Pd", "Pd", "Pd", "Pd", "As", "Ga", "Ga", "Pd", "Pd", "Pd", "Pd", "Ga", "Pd", "Pd", "Pd", "In", "Ga", "Pd", "Pd", "As", "In", "Pd", "Pd", "As", "In", "As", "In", "As", "In", "Ga", "Ga", "Ga", "Ga", "As", "As", "As", "As", "As", "In", "As", "In", "As", "In", "As", "In", "Ga", "As", "Ga", "As", "Ga", "As", "Ga", "As", "As", "In", "As", "In", "As", "In", "As", "In", "Ga", "As", "Ga", "As", "Ga", "As", "Ga", "As", "As", "In", "As", "In", "As", "In", "As", "In", "Ga", "As", "Ga", "As", "Ga", "As", "Ga", "As", "As", "As", "As", "As", "In", "Pd", "Pd", "Pd", "In", "In", "In", "Ga", "Pd", "As", "Ga", "Pd", "Ga", "Pd", "As", "As", "Pd", "Pd", "Pd", "As", "In", "Pd", "Pd", "Pd", "Pd", "Pd", "Pd", "Ga", "Pd", "Pd", "In", "In", "Pd", "Ga", "In", "As", "As", "Pd", "Pd", "Pd", "Pd", "Pd", "Pd", "Pd", "Pd", "Pd", "Pd", "Pd", "Pd", "Pd", "Pd", "Pd", "Pd", "Pd", "Pd", "Pd", "Pd", "Pd", "Pd", "Pd", "Pd", "Pd", "Pd", "Pd", "Pd", "Pd", "Pd", "Pd", "Pd", "Pd", "Pd", "Pd", "Pd", "Pd", "Pd", "Pd", "Pd", "Pd", "Pd", "Pd", "Pd", "Pd"], "cartesian_positions_angstrom": [[3.596, 11.172, -15.196], [0.861, 3.227, -15.091], [0.874, 7.177, -15.069], [3.642, 3.338, -15.101], [0.871, 11.175, -15.085], [6.392, 3.278, -15.063], [6.384, 11.144, -15.014], [6.403, 7.352, -14.983], [3.626, 7.262, -14.914], [8.033, 9.153, -14.258], [5.145, 5.349, -14.184], [2.399, 1.269, -14.178], [4.724, 9.367, -14.079], [4.946, 1.366, -13.686], [7.667, 5.262, -13.654], [2.252, 5.243, -13.64], [7.862, 1.223, -13.496], [2.103, 9.104, -13.374], [0.588, 3.378, -12.679], [0.926, 11.246, -12.537], [3.84, 3.286, -12.521], [6.623, 10.094, -12.402], [3.736, 11.139, -12.349], [8.003, 7.631, -12.274], [6.405, 3.235, -12.116], [2.204, 7.007, -11.918], [4.701, 5.539, -11.685], [4.407, 8.37, -11.764], [2.073, 1.589, -11.688], [6.098, 0.654, -11.327], [7.218, 5.524, -11.147], [2.102, 4.442, -10.995], [0.759, 9.623, -10.71], [2.544, 11.389, -10.203], [6.488, 8.265, -9.968], [4.813, 10.58, -9.626], [0.733, 6.84, -9.802], [7.354, 10.862, -9.41], [3.004, 8.547, -9.514], [4.165, 4.643, -9.329], [6.198, 2.97, -9.409], [0.128, 4.407, -9.123], [2.301, 2.598, -9.158], [4.255, 11.612, -7.417], [8.152, 11.872, -7.236], [8.24, 5.944, -7.21], [4.188, 5.937, -7.23], [6.232, 7.346, -7.381], [2.101, 7.293, -7.343], [6.13, 1.432, -7.258], [2.086, 1.123, -7.106], [0.0, 10.478, -5.193], [6.231, 8.88, -5.193], [0.0, 4.557, -5.193], [6.231, 2.96, -5.193], [4.154, 10.478, -5.193], [2.077, 8.88, -5.193], [4.154, 4.557, -5.193], [2.077, 2.96, -5.193], [0.0, 0.0, -3.116], [6.231, 7.283, -3.116], [0.0, 5.92, -3.116], [6.231, 1.363, -3.116], [4.154, 0.0, -3.116], [2.077, 7.283, -3.116], [4.154, 5.92, -3.116], [2.077, 1.363, -3.116], [0.0, 10.478, -1.038], [6.231, 8.88, -1.038], [0.0, 4.557, -1.038], [6.231, 2.96, -1.038], [4.154, 10.478, -1.038], [2.077, 8.88, -1.038], [4.154, 4.557, -1.038], [2.077, 2.96, -1.038], [0.0, 0.0, 1.038], [6.231, 7.283, 1.038], [0.0, 5.92, 1.038], [6.231, 1.363, 1.038], [4.154, 0.0, 1.038], [2.077, 7.283, 1.038], [4.154, 5.92, 1.038], [2.077, 1.363, 1.038], [0.0, 10.478, 3.116], [6.231, 8.88, 3.116], [0.0, 4.557, 3.116], [6.231, 2.96, 3.116], [4.154, 10.478, 3.116], [2.077, 8.88, 3.116], [4.154, 4.557, 3.116], [2.077, 2.96, 3.116], [0.0, 0.0, 5.193], [6.231, 7.283, 5.193], [0.0, 5.92, 5.193], [6.231, 1.363, 5.193], [4.154, 0.0, 5.193], [2.077, 7.283, 5.193], [4.154, 5.92, 5.193], [2.077, 1.363, 5.193], [3.906, 10.349, 7.073], [4.236, 4.488, 7.153], [0.401, 11.01, 7.551], [0.062, 4.716, 7.389], [6.151, 10.096, 8.308], [6.238, 7.47, 7.66], [2.651, 12.305, 7.912], [7.092, 0.791, 8.828], [6.386, 2.96, 7.414], [2.059, 3.04, 7.366], [2.233, 8.374, 7.536], [4.218, 6.378, 8.717], [8.379, 8.777, 8.994], [4.637, 0.944, 9.282], [1.065, 1.191, 9.616], [8.381, 3.473, 9.928], [0.498, 5.985, 9.584], [5.774, 11.164, 10.798], [6.481, 7.289, 10.05], [3.524, 3.981, 10.398], [2.444, 7.444, 10.042], [5.737, 2.875, 10.4], [2.844, 11.488, 10.66], [1.338, 9.457, 10.986], [4.346, 9.013, 11.378], [4.531, 6.114, 11.288], [2.088, 2.196, 11.671], [7.816, 1.214, 11.611], [7.343, 5.694, 11.709], [7.285, 9.012, 11.744], [1.789, 5.1, 11.698], [4.514, 1.37, 12.097], [1.411, 7.667, 12.76], [4.181, 3.69, 12.854], [1.512, 11.429, 13.136], [6.897, 3.41, 12.997], [4.172, 11.098, 13.165], [3.829, 7.298, 13.494], [6.837, 11.269, 13.326], [7.32, 7.348, 13.658], [1.61, 3.487, 13.694], [5.576, 9.021, 14.271], [5.615, 5.601, 14.271], [8.391, 1.558, 14.42], [8.405, 5.335, 14.436], [2.9, 1.52, 14.463], [5.59, 1.524, 14.43], [8.388, 9.417, 14.505], [2.802, 9.321, 14.596], [2.819, 5.416, 14.571], [1.467, 3.436, 16.065], [1.472, 11.364, 15.929], [1.446, 7.375, 15.933], [6.972, 3.474, 15.89], [6.993, 11.352, 15.952], [7.026, 7.35, 16.036], [4.276, 3.506, 15.859], [4.249, 11.293, 15.902], [4.204, 7.364, 15.989], [8.368, 1.467, 17.292], [8.391, 9.371, 17.325], [8.39, 5.403, 17.371], [5.608, 1.489, 17.262], [5.621, 9.359, 17.276], [5.613, 5.402, 17.306], [2.864, 1.453, 17.31], [2.846, 9.366, 17.356], [2.844, 5.428, 17.34], [7.002, 11.338, 18.684], [7.0, 7.38, 18.753], [6.999, 3.451, 18.71], [4.23, 11.346, 18.694], [4.247, 7.404, 18.716], [4.228, 3.43, 18.661], [1.467, 11.32, 18.708], [1.446, 7.415, 18.74], [1.471, 3.428, 18.735], [5.617, 9.416, 20.03], [5.623, 5.41, 20.103], [5.605, 1.448, 20.053], [2.846, 9.382, 20.141], [2.844, 5.427, 20.015], [2.847, 1.419, 20.124], [8.387, 9.377, 20.119], [8.362, 5.393, 20.16], [8.383, 1.457, 19.996]]}}], "notes_on_the_results": {"notes": ["at electron barriers under 0.17 eV the Fermi level is inside r²SCAN's own conduction band, whose electrons may hold the barrier up", "in all of its cells the two crystals have mixed, so the interface isn't abrupt: the barrier there is that of the mixed layer found, and not of the contact's own crystal and face, and the interface energy includes the heat of that reaction, as far as this thin cell and short search let it go", "the search could add or remove atoms at the chemical potentials given, as if from a reservoir, and the interface energy includes what that gained; had the two crystals been their only source, with pure elements left over or the alloy's proportions shifted, the same cells would give −1.29 J/m², or less if those elements reacted in turn", "the calculated gap is 0.2 to 0.4 eV narrower than the measured one"]}, "run_times": ["structure search with the learned potential PET-MAD, 7 runs (136 to 192 atoms): 704 to 1,497 s each on 16 vCPUs (AMD EPYC).", "r²SCAN relaxation in our DFT code (148 atoms): 256 s on 16 vCPUs (Intel Xeon).", "r²SCAN single point in our DFT code (148 atoms): 543 s on 60 vCPUs (AMD EPYC).", "r²SCAN relaxation in our DFT code, 2 runs (185 to 192 atoms): 548 to 935 s each on 60 vCPUs (AMD EPYC, Intel Xeon).", "r²SCAN single point in our DFT code, 2 runs (185 to 192 atoms): 325 to 399 s each on 60 vCPUs (AMD EPYC, Intel Xeon)."]}